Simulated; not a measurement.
{"material": "amorphous Ge₂₆Si₅Se₆₉", "family": "selector and phase-change alloys", "design": {"base": "Se", "second": "Ge", "second_percent": 26, "third": "Si", "third_percent": 5, "fourth": null, "fourth_percent": 0}, "nominal_atomic_percent": {"Ge": 26.0, "Se": 69.0, "Si": 5.0}, "method": "One cell of this glass, which learned potentials quenched from the melt and DFT then relaxed. One cell's values scatter about the glass's. The melts were cooled under a load, which was chosen to bring six trial glasses near their measured densities. So fast a quench leaves more disorder than a real glass has, and the composition may really crystallise or unmix. VASP then calculated the cells in r²SCAN+rVV10 at one k-point, without spin. A cell counts as relaxed if no force is over 0.15 eV/Å. A learned potential proposes how the ions follow a strain or a field, and directions in which it slides are pinned. That can leave one cell's modulus a fifth too high. The moduli are Voigt's averages, an upper bound. Neighbours are counted within 0.4 Å of the sum of their covalent radii but not across four-membered rings, and their means are over the atoms. The mean bond length averages each kind of bond's median. The formation energy is from the elements' crystals and molecules, whose runs had their own cutoff and k-meshes, with no correction. The electrons' responses are plain r²SCAN's. The spectrum is of independent electrons on a finer mesh, with the empty bands raised by HSE06's shift. Tauc's line is fitted where α is 100,000 to 400,000 per cm. The index is at 1550 nm, from that spectrum alone. The index leaves out the defects' absorption, below the Tauc gap or under 0.25 eV in r²SCAN. A nearly gapless cell's index can be a fifth from the others'.", "check_against_measurements": {"summary": "Against measurements on chalcogenide films and glasses, this method's mean error, and its root-mean-square error in a change, were: density 3% low and 4% (32 cases, and 1 with no value); Young's modulus 14% low and 20% (32 cases); index 7% high and 11% (18 cases); dielectric constant κ 4% high and 24% (8 cases, and 2 with no value); Tauc gap 22% low and 29% (27 cases). Over amorphous materials of all sorts, they were 1% high and 2% for 50 bond lengths, and 1% high and 13% for 53 coordination numbers. Between like materials the Tauc gap did no better than predicting no change. There were too few cases to judge dielectric constant κ. No formation energy or thermal conductivity was compared.", "properties": {"density": {"bar": "met", "least_change_taken_as_resolved": "10%"}, "Young's modulus": {"bar": "missed, with an error in a change of 20%, against a bar of 13% and 44% for predicting no change", "least_change_taken_as_resolved": "22%"}, "refractive index": {"bar": "missed, with an error in a change of 11%, against a bar of 3.5% and 22% for predicting no change", "least_change_taken_as_resolved": "13%"}, "mean bond length": {"bar": "missed, with an error in a change of 2.7% among films, against a bar of 2% and 22% for predicting no change", "least_change_taken_as_resolved": "4%"}, "mean coordination number": {"bar": "missed, with an error in a change of 13% (15% among films), against a bar of 10% and 69% for predicting no change", "least_change_taken_as_resolved": "17%"}}, "failed": {"Tauc gap, between like materials": "an error in a change of 29%, against a bar of 9% and 24% for predicting no change"}}, "atoms_in_the_cell": {"Ge": 26, "Se": 69, "Si": 5}, "density_g_per_cm3": 4.002, "youngs_modulus_gpa": 13.704, "mean_coordination": 2.64, "mean_bond_length_angstrom": 2.371, "formation_energy_ev_per_atom": -0.214, "static_dielectric_constant": 8.753, "refractive_index": 2.422, "tauc_gap_ev": 1.632, "bulk_modulus_gpa": 11.615, "shear_modulus_gpa": 5.257, "electronic_dielectric_constant": 5.729, "hse06_gap_between_levels_at_gamma_ev": 1.892, "failures": [], "structure_from_the_learned_potential": {"cubic_cell_side_angstrom": 14.602, "positions_angstrom": {"Ge": [[5.51, 12.487, 1.376], [0.283, 0.447, 1.96], [3.189, 8.211, 8.993], [5.418, 7.597, 14.399], [8.803, 12.831, 5.185], [14.409, 12.012, 6.674], [12.272, 13.297, 9.507], [8.74, 6.293, 4.531], [2.082, 14.054, 8.578], [5.921, 9.608, 9.68], [7.459, 7.546, 12.178], [3.426, 10.017, 1.489], [13.929, 10.99, 0.656], [5.568, 13.515, 9.509], [13.611, 5.853, 11.152], [11.73, 6.416, 4.227], [6.031, 4.701, 6.059], [6.569, 2.422, 8.599], [2.898, 2.799, 1.198], [3.817, 1.79, 10.922], [12.562, 14.137, 0.241], [0.429, 11.705, 2.907], [13.851, 9.023, 12.885], [7.659, 8.725, 2.207], [1.4, 5.237, 7.277], [10.338, 0.359, 11.783]], "Se": [[7.08, 5.752, 7.906], [13.689, 8.59, 0.615], [0.847, 7.251, 6.234], [1.716, 13.697, 3.247], [13.27, 11.728, 4.576], [4.014, 12.869, 7.839], [3.72, 0.761, 0.273], [10.47, 11.965, 6.526], [4.974, 8.98, 7.58], [6.977, 11.682, 10.09], [8.874, 9.92, 6.041], [10.412, 6.604, 6.184], [3.453, 12.038, 0.259], [5.669, 14.137, 3.061], [0.602, 7.633, 11.472], [8.474, 0.573, 5.025], [13.272, 4.619, 4.434], [12.591, 0.34, 2.475], [11.082, 0.237, 8.151], [14.0, 14.538, 10.634], [1.137, 13.001, 10.482], [13.28, 8.135, 3.782], [1.926, 3.562, 5.625], [7.028, 11.43, 5.964], [2.942, 5.794, 9.037], [4.434, 6.275, 5.259], [0.485, 14.274, 6.83], [12.61, 5.71, 13.298], [2.947, 4.267, 13.893], [0.396, 11.099, 13.098], [2.111, 2.758, 12.34], [9.018, 12.392, 2.847], [5.58, 10.362, 2.569], [5.615, 1.982, 14.157], [7.399, 0.213, 8.691], [0.286, 14.248, 14.332], [5.663, 6.05, 12.622], [4.092, 9.04, 11.046], [11.171, 1.736, 9.971], [2.475, 1.757, 8.957], [1.119, 9.403, 8.804], [3.124, 8.187, 0.03], [6.814, 9.361, 13.588], [1.672, 10.56, 6.769], [7.297, 8.166, 4.726], [10.646, 12.697, 11.172], [5.598, 3.293, 10.588], [10.065, 6.306, 2.55], [8.438, 3.88, 8.383], [1.765, 6.103, 2.75], [7.929, 8.311, 10.015], [7.659, 4.214, 4.408], [6.255, 6.759, 1.804], [4.54, 14.213, 11.531], [11.659, 6.416, 9.932], [7.088, 12.86, 14.233], [13.94, 4.236, 8.055], [0.731, 2.745, 2.108], [1.945, 9.907, 3.36], [9.252, 6.252, 13.0], [8.091, 1.063, 12.179], [5.134, 2.628, 6.717], [8.735, 1.266, 1.392], [11.573, 9.289, 12.188], [11.75, 11.919, 0.289], [14.531, 3.858, 10.274], [11.496, 1.252, 13.636], [4.457, 3.56, 2.81], [12.994, 11.277, 8.495]], "Si": [[3.092, 4.833, 4.127], [0.086, 6.406, 4.277], [11.167, 7.038, 12.085], [7.406, 0.524, 14.288], [7.952, 14.403, 2.943]]}}, "structure_relaxed_by_dft": {"cubic_cell_side_angstrom": 14.586, "positions_angstrom": {"Ge": [[5.5, 12.528, 1.339], [0.285, 0.458, 1.909], [3.236, 8.174, 8.932], [5.49, 7.609, 14.422], [8.894, 12.768, 5.228], [14.319, 11.943, 6.688], [12.128, 13.231, 9.461], [8.676, 6.361, 4.53], [1.998, 13.953, 8.587], [5.976, 9.565, 9.677], [7.581, 7.534, 12.195], [3.461, 10.024, 1.489], [13.996, 10.989, 0.692], [5.449, 13.435, 9.527], [13.792, 5.765, 11.179], [11.682, 6.558, 4.262], [5.956, 4.785, 6.089], [6.397, 2.445, 8.635], [2.885, 2.882, 1.132], [3.662, 1.678, 10.878], [12.514, 14.091, 0.211], [0.473, 11.726, 2.944], [13.979, 8.971, 12.903], [7.792, 8.849, 2.066], [1.379, 5.246, 7.257], [10.34, 0.363, 11.706]], "Se": [[7.002, 5.784, 7.972], [13.778, 8.565, 0.653], [0.802, 7.29, 6.271], [1.768, 13.736, 3.19], [13.225, 11.806, 4.543], [3.891, 12.631, 7.943], [3.743, 0.795, 0.419], [10.709, 12.134, 6.499], [5.075, 8.891, 7.562], [6.953, 11.67, 10.113], [8.477, 9.68, 6.17], [10.303, 6.728, 6.206], [3.449, 12.019, 0.216], [5.693, 14.132, 3.065], [0.775, 7.585, 11.516], [8.522, 0.536, 4.999], [13.169, 4.724, 4.453], [12.577, 0.343, 2.451], [10.772, 14.42, 7.956], [13.76, 0.128, 10.395], [0.98, 13.203, 10.581], [13.249, 8.261, 3.838], [1.849, 3.611, 5.547], [7.023, 11.529, 6.112], [2.96, 5.773, 8.996], [4.351, 6.346, 5.262], [0.446, 14.184, 6.803], [12.758, 5.685, 13.335], [2.815, 4.197, 13.68], [0.472, 11.085, 13.115], [1.942, 2.447, 12.416], [8.997, 12.268, 2.877], [5.643, 10.405, 2.506], [5.617, 1.976, 14.135], [7.202, 0.226, 8.66], [0.268, 14.168, 14.295], [5.8, 6.018, 12.696], [4.158, 8.905, 11.02], [11.011, 1.646, 9.838], [2.567, 1.664, 8.78], [1.209, 9.44, 8.81], [3.194, 8.147, 0.06], [6.887, 9.368, 13.592], [1.643, 10.518, 6.706], [7.191, 8.276, 4.626], [10.657, 12.634, 11.281], [5.372, 3.279, 10.619], [10.015, 6.429, 2.565], [8.308, 3.863, 8.451], [1.677, 6.184, 2.737], [8.03, 8.332, 10.033], [7.588, 4.307, 4.416], [6.406, 6.811, 1.842], [4.427, 14.119, 11.551], [11.837, 6.31, 9.942], [7.061, 12.864, 14.176], [13.951, 4.212, 8.063], [0.701, 2.77, 2.009], [2.031, 9.951, 3.396], [9.379, 6.23, 12.976], [8.076, 1.045, 12.149], [5.073, 2.691, 6.664], [8.801, 1.162, 1.386], [11.701, 9.235, 12.175], [11.778, 11.847, 0.304], [0.145, 3.795, 10.227], [11.526, 1.245, 13.565], [4.442, 3.778, 2.686], [13.016, 11.187, 8.571]], "Si": [[3.029, 4.913, 4.077], [0.041, 6.485, 4.303], [11.327, 6.982, 12.081], [7.421, 0.535, 14.26], [7.977, 14.315, 2.95]]}}, "run_times": ["melt and quench on a learned NEP in LAMMPS, and an anneal on PET-MAD-S 1.6, 6 runs (100 atoms): 707 to 730 s each on 4 vCPUs (Intel Xeon).", "r²SCAN+rVV10 relaxation in VASP, 6 runs (100 atoms): 490 to 1,233 s each on 16 vCPUs (AMD EPYC, Intel Xeon).", "r²SCAN response to a field in VASP, 4 runs (100 atoms): 1,312 to 2,384 s each on 16 vCPUs (AMD EPYC, Intel Xeon).", "r²SCAN+rVV10 force constants in VASP, 4 runs (100 atoms): 502 to 695 s each on 16 vCPUs (AMD EPYC, Intel Xeon).", "r²SCAN+rVV10 elastic constants in VASP, 6 runs (100 atoms): 730 to 1,146 s each on 16 vCPUs (AMD EPYC, Intel Xeon).", "HSE06 levels in VASP, 4 runs (100 atoms): 155 to 227 s each on 16 vCPUs (AMD EPYC, Intel Xeon).", "r²SCAN optical spectrum in VASP, 4 runs (100 atoms): 433 to 689 s each on 16 vCPUs (AMD EPYC, Intel Xeon)."]}